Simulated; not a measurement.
{"formula": "HfZr5Ru6", "space_group": "Immm", "property": "optical response and colour of a metal", "method": {"name": "r²SCAN", "program": "dft", "known_error": "In our tests on 21 metals, its reflectance near 633 nm missed the measured one by 4 percentage points in the median, but by 19 to 28 in copper, TiN and AuAl₂, and in an earlier test by 38 in VN."}, "notes": ["The spectrum is that of independent particles, without local fields or spin–orbit coupling. The free electrons' damping isn't calculated, but taken as 0.1 eV. The transitions between bands are smeared by 0.1 eV, and their lifetimes, which would smooth peaks and dips, are left out.", "A reflectance is a flat surface's at normal incidence, and the colour is that of its mirror reflection in daylight. They and ε are means over polarisations. The film is free-standing and has that mean ε, and the sunlight is AM1.5G. The sphere is far smaller than the wavelength, and a value for a range is a mean over photon energy. The dip is the lowest clear local minimum from 390 to 750 nm, and its place is only rough.", "The lowest plasmon is taken as the first energy at which ε₁ rises through zero with an ε₂ under 2, or under 5 if that zero is sharp. The strongest peak of energy loss can lie far higher. Over 8 eV ε₁ often grazes zero, so the plasmon can be many eV wide, and another zero could have counted. Its energy hasn't been tested against measurement."], "values": {"unscreened_plasma_energy_of_free_electrons_eV": 4.53, "least_unscreened_plasma_energy_over_polarisations_eV": 4.43, "polarisation_of_plasmon_and_onset": "none, as they are those of the mean ε", "lowest_plasmon_eV": 12.32, "interband_onset_eV": null, "reflectance_percent": {"450 nm": 48, "550 nm": 49, "633 nm": 54, "650 nm": 54}, "permittivity_at_633_nm": {"ε1": 4.6, "ε2": 24}, "dip_in_reflectance": {"wavelength_nm": 460, "reflectance_percent": 48}, "interband_ε2": {"0.5 eV": 23, "0.75 eV": 40, "1 eV": 27, "1.25 eV": 24, "1.5 eV": 24, "2 eV": 23, "3 eV": 19, "5 eV": 14}, "colour_CIELAB": {"L*": 76, "a*": 2, "b*": 2, "C*": 3}, "sunlight_absorbed_by_an_opaque_piece_percent": 45, "daylight_through_a_10_nm_film_percent": 22, "width_of_hyperbolic_range_eV": 0.0, "absorption_of_a_small_sphere_in_water_um2_per_um3": {"400 to 700 nm": 10, "700 to 1350 nm": 4.6}, "mean_interband_ε2_from_800_to_2500_nm": 29}, "structure": {"cell": {"a": 4.602, "b": 6.513, "c": 13.81}, "sites": [["Hf", "2a", 0, 0, 0], ["Zr", "2d", 0.5, 0, 0.5], ["Zr", "4i", 0, 0, 0.3331], ["Zr", "4j", 0.5, 0, 0.1658], ["Ru", "4h", 0, 0.2511, 0.5], ["Ru", "8l", 0, 0.2494, 0.1662]], "relaxed_in": "r²SCAN", "starting_structure": "a guess, made by putting other elements into another crystal's structure, and relaxing or resizing it with learned potentials"}, "ground_state": {"method": "r²SCAN", "program": "dft", "energy_above_hull_meV_per_atom": 1, "magnetic_order": "none"}, "notes_on_the_results": {"notes": ["The free electrons' plasma energy is 4.53 eV (4.6 along a, 4.6 along b and 4.4 along c). The mean ε₁ first rises through zero at 0.98 eV, but with an ε₂ of 29 that is too damped to count as a plasmon. The lowest zero that is sharp, or has little loss, is the plasmon at 12.32 eV.", "Up to 8 eV, the mean ε₂ of the transitions between bands has local peaks of 42 at 0.7 eV and 24 at 3.8 eV. It is already over 1 at 0.3 eV, the lowest energy that is looked at, so no onset is given. A clear window, in which it stays under 1 just above the plasmon, is looked for only where the plasmon lies under 5 eV.", "The absorption of a small sphere of it in water has no strong, clear peak between 0.5 and 5 eV, but rises to 38 μm² per μm³ by 5 eV. The sphere's plasmon needs ε₁ near −3.5 and a small ε₂."]}, "run_times": {"this_property": ["r²SCAN single point with independent-particle optics (12 atoms, 320 k-points, 160-point k-mesh for the optics, 214 bands, k·p interpolation between the k-points): 7.7 min on 4 vCPUs (Intel Xeon)."]}}